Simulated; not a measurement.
{"formula": "Sr2Bi2O5", "space_group": "Pnma", "property": "an insulator's quasiparticle gap, as photoemission measures it", "method": {"name": "a repeat of G₀W₀, starting from the crystal as relaxed in r²SCAN", "program": "VASP 6.6.1", "settings": {"start": "r²SCAN"}, "as_run": ["G₀W₀ was repeated only on a coarser k-mesh and with the smaller bases, with no estimate of the repeat's own error. The corrections for finer meshes and for the largest basis are our DFT code's in both results, and are unchecked."], "by_quantity": ["band gap, least direct gap: G₀W₀ from r²SCAN"], "the_first_calculation_in_general": "One step of many-body perturbation theory corrects a starting functional's band edges for screened exchange and correlation. Excitons, phonons and spin–orbit coupling, which usually lower absorption edges, are left out. Started from r²SCAN it averaged 0.1 eV above 24 simple solids' measured gaps, and started from HSE06 0.3, scattering by 0.2. From r²SCAN, shallow filled d levels left gaps too narrow, by 1.4 eV in CuCl and 0.5 in ZnO, probably partly because our basis is incomplete. Our DFT code calculates the quasiparticle levels. Our own scripts extrapolate them in plane waves and k-points, interpolate the corrections onto the crystal's denser bands, and for heavy atoms may estimate spin–orbit coupling from its effect in r²SCAN.", "caveats": ["It has also been described in Cmcm. This is the ordered structure in its subgroup Pnma."]}, "caution": "Some of these results are doubtful; see the notes after them.", "values": {"band_gap_by_G₀W₀_from_r²SCAN_in_eV": 4.01, "least_direct_gap_by_G₀W₀_from_r²SCAN_in_eV": 4.07, "excess_of_the_least_direct_gap_over_the_band_gap_by_G₀W₀_from_r²SCAN_in_eV": 0.05}, "structure": {"cell": {"a": 14.389, "b": 6.184, "c": 7.671}, "sites": [["Sr", "4c", 0.0533, 0.25, 0.1233], ["Sr", "4c", 0.0661, 0.25, 0.6267], ["Bi", "4c", 0.3089, 0.25, 0.3691], ["Bi", "4c", 0.3162, 0.25, 0.8837], ["O", "4c", 0.2582, 0.25, 0.6283], ["O", "8d", 0.0863, 0.5102, 0.3674], ["O", "8d", 0.0928, 0.511, 0.8821]], "relaxed_in": "r²SCAN", "starting_structure": "a calculated one from the Materials Project"}, "notes_on_the_results": {"notes": ["VASP repeated G₀W₀ from r²SCAN on the ground state's structure, with its own PAW files, on 2 k-points. A band edge lies off that mesh, so the two codes are taken to differ there as they do on it. VASP also repeated the runs that extrapolate the basis, up to a cutoff of 165 eV in the screening, on a coarse mesh. The corrections for finer meshes and higher cutoffs are our DFT code's.", "Band gap by G₀W₀: 4.01 eV with VASP's runs in place of those of our DFT code, against 3.98 from our DFT code alone. The least direct gap is 4.07 eV, against 4.03.", "G₀W₀ was repeated only on a coarser k-mesh and with the smaller bases, with no estimate of the repeat's own error. The corrections for finer meshes and for the largest basis are our DFT code's in both results, and are unchecked."]}, "run_times": {"this_calculation": ["VASP, G₀W₀@r²SCAN quasiparticle energies with their ground state, 3 runs (36 atoms, 2 k-points): from 34 min (1,740 bands, 100 eV screening cutoff) to 66 min (3,480 bands, 165 eV screening cutoff) on 60 vCPUs, summing to 2.4 h."]}}